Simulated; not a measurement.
{"formula": "Sr2Pd3Sn4Ge", "space_group": "P-4m2", "property": "lattice thermal conductivity", "of": {"temperature_K": 300}, "method": {"name": "harmonic phonons by finite displacements in r²SCAN", "program": "Our DFT code for the forces and phonopy 4.13 for the interpolation, with our own scripts for the force constants and sums", "known_error": "In our tests of r²SCAN, 11 of 136 crystals with a measured structure had an imaginary mode, and in 7 crystals whose lowest mode was at 20i to 73i cm⁻¹, VASP's lay within 9 cm⁻¹ of it."}, "notes": ["The electrons are smeared by 0.15 eV, which weakens any anomaly that comes from the Fermi surface.", "In a metal an imaginary mode can depend on the functional: in our test on a compound without moments, one of about 70i cm⁻¹ in r²SCAN was a real 75 in PBEsol.", "The k-points can move a metal's low modes far: in our tests a denser mesh raised one by half in one metal, and made a large imaginary one real in another.", "The values leave out spin–orbit coupling."], "structure": {"cell": {"a": 4.619, "c": 11.135}, "sites": [["Sr", "2g", 0, 0.5, 0.2491], ["Pd", "1a", 0, 0, 0], ["Pd", "2g", 0, 0.5, 0.6275], ["Sn", "1c", 0.5, 0.5, 0.5], ["Sn", "1d", 0, 0, 0.5], ["Sn", "2g", 0, 0.5, 0.864], ["Ge", "1b", 0.5, 0.5, 0]], "relaxed_in": "r²SCAN", "starting_structure": "a calculated one from the Alexandria database"}, "values": {"conductivity_W_per_m_K": null}, "ground_state": {"method": "r²SCAN", "program": "our DFT code", "energy_above_hull_meV_per_atom": 45, "magnetic_order": "none"}, "notes_on_the_results": {"notes": ["No conductivity was calculated, since the Boltzmann equation needs every phonon to be real.", "There are imaginary modes at 3 of the 6 wavevectors that were calculated. The lowest calculated mode is 59i cm⁻¹ at Z. It has 44% of its kinetic energy on Sn, 30% on Pd and 22% on Ge, and moves the atoms mostly perpendicular to c. So the crystal, as calculated, would distort at 0 K, unless zero-point motion prevents it. Heat can make such a structure stable, which harmonic phonons can't show."]}, "run_times": {"this_property": ["Our DFT code, r²SCAN single point (10 atoms, 256 k-points): 45 s on 4 vCPUs (Intel Xeon).", "Our DFT code, r²SCAN single point, 49 runs: from 19 s (10 atoms, 256 k-points) to 2.0 min (20 atoms, 128 k-points) on 16 vCPUs, summing to 42 min.", "phonopy, phonon spectrum and thermal properties from given force constants (10 atoms): 2 s on 4 vCPUs (AMD EPYC).", "phonopy, phonon density of states from given force constants (10 atoms): 2 s on 4 vCPUs (AMD EPYC).", "Together these used 11 vCPU-hours."]}}